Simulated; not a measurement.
{"formula": "MgZn2Se3", "space_group": "Cc", "property": "Seebeck coefficient against doping and temperature", "of": {"carriers": "holes"}, "method": {"name": "Boltzmann equation at a constant relaxation time, on HSE06's bands with spin–orbit coupling, as our own script fitted them to its levels and r²SCAN's", "program": "The DFT code and BoltzTraP2 26.3.1"}, "notes": ["BoltzTraP2 interpolated the bands from 212 k-points that symmetry leaves distinct, and misses further points near the edges by about 1 meV.", "Each mass is that of one parabolic band with as many holes and the same conductivity or Seebeck coefficient.", "The values without an axis are for grains of all orientations side by side. In so low a symmetry the axes are the conductivity's principal ones, which are found anew at each doping and temperature.", "While one sign of carrier conducts, the coefficient depends on how the relaxation time changes with energy, and not on its length. The second set of values has scattering in proportion to the density of states, which in doped crystals missed measurements by more, nearly always falling short, and sometimes had the wrong sign.", "Doping only moves the Fermi level in the static crystal's bands, which is crude at 10²¹ per cm³. Phonon drag and polarons are left out, and whether the crystal can be so doped or so heated isn't calculated.", "The remaining notes are on the crystal's structure and ground state.", "The gap in r²SCAN is typically 20 to 30% too narrow, by our tests."], "caution": "Some of these results are doubtful; see the notes after them.", "structure": {"cell": {"a": 7.051, "b": 12.238, "c": 7.042, "beta": 109.34}, "sites": [["Mg", "4a", 0, 0.0856, 0], ["Zn", "4a", 0.0007, 0.2527, 0.5005], ["Zn", "4a", 0.0019, 0.4172, 0.0005], ["Se", "4a", 0.37, 0.411, 0.1162], ["Se", "4a", 0.3714, 0.2432, 0.629], ["Se", "4a", 0.3861, 0.0824, 0.1296]], "relaxed_in": "r²SCAN", "starting_structure": "a calculated one from the Alexandria database"}, "values": {"net_doping_per_cm3": [1e+18, 1e+19, 1e+20, 1e+21], "seebeck_coefficient_microvolt_per_K": {"300 K": [526, 330, 151, 51], "600 K": [628, 431, 241, 98], "900 K": [692, 494, 300, 135]}, "seebeck_coefficient_with_scattering_by_density_of_states_microvolt_per_K": {"300 K": [459, 267, 102, 21], "600 K": [559, 362, 176, 46], "900 K": [618, 420, 228, 73]}, "seebeck_coefficient_by_axis_microvolt_per_K": {"best conducting": {"300 K": [520, 325, 149, 51], "600 K": [626, 428, 239, 98], "900 K": [692, 494, 301, 139]}, "second": {"300 K": [526, 330, 152, 51], "600 K": [629, 432, 241, 95], "900 K": [693, 496, 302, 135]}, "third": {"300 K": [531, 334, 152, 52], "600 K": [629, 432, 242, 100], "900 K": [691, 493, 299, 130]}}, "conductivity_over_relaxation_time_1e18_per_ohm_m_s": {"300 K": [0.034, 0.34, 3.3, 27], "600 K": [0.031, 0.31, 3.0, 27], "900 K": [0.029, 0.29, 2.8, 26]}, "conductivity_over_relaxation_time_by_axis_1e18_per_ohm_m_s": {"best conducting": {"300 K": [0.037, 0.36, 3.4, 28], "600 K": [0.033, 0.33, 3.2, 28], "900 K": [0.03, 0.3, 3.0, 27]}, "second": {"300 K": [0.033, 0.33, 3.2, 27], "600 K": [0.03, 0.3, 3.0, 26], "900 K": [0.028, 0.28, 2.8, 25]}, "third": {"300 K": [0.032, 0.32, 3.1, 27], "600 K": [0.03, 0.3, 3.0, 26], "900 K": [0.028, 0.28, 2.8, 25]}}, "fermi_level_below_the_valence_band_top_eV": {"300 K": [-0.09, -0.03, 0.05, 0.24], "600 K": [-0.24, -0.12, 0.01, 0.22], "900 K": [-0.42, -0.24, -0.05, 0.2]}, "conductivity_mass_in_electron_masses": {"300 K": [0.83, 0.84, 0.86, 1.0], "600 K": [0.91, 0.91, 0.93, 1.1], "900 K": [0.98, 0.98, 0.99, 1.1]}, "seebeck_mass_in_electron_masses": {"300 K": [1.3, 1.3, 1.3, 1.7], "600 K": [1.4, 1.4, 1.5, 1.8], "900 K": [1.6, 1.6, 1.6, 1.8]}, "highest_power_factor_over_relaxation_time_1e10_W_per_m_K2_s": {"300 K": 7.6, "600 K": 26, "900 K": 47}, "doping_at_that_power_factor_per_cm3": {"300 K": 2e+20, "600 K": 1e+21, "900 K": 1e+21}, "seebeck_coefficient_at_that_power_factor_microvolt_per_K": {"300 K": 124, "600 K": 98, "900 K": 135}, "with_a_coefficient_of_at_least_100_microvolt_per_K": {"highest_power_factor_over_relaxation_time_1e10_W_per_m_K2_s": {"600 K": 26}, "doping_at_that_power_factor_per_cm3": {"600 K": 9e+20}, "seebeck_coefficient_at_that_power_factor_microvolt_per_K": {"600 K": 101}}, "gap_of_these_bands_eV": 2.65}, "ground_state": {"method": "r²SCAN", "program": "dft", "energy_above_hull_meV_per_atom": 13, "magnetic_order": "none"}, "notes_on_the_results": {"notes": ["The bands are r²SCAN's, corrected by a fit to HSE06's own levels at 38 k-points. Near the edges the fit misses a point that is left out of it by about 6 meV, on average.", "The bands have a gap of 2.65 eV, against a gap of 2.20 eV in r²SCAN with spin–orbit coupling.", "Within 0.3 eV of their top, the valence bands have maxima at Γ (one valley, shared by 2 bands).", "The highest power factor is sought among the dopings of 10¹⁷ to 10²¹ per cm³ that give the coefficient the carriers' own sign, and leave the Fermi level within 0.5 eV of the gap. At 600 and 900 K it is still rising at one of those limits. At 600 K its coefficient is under 100 μV/K in size, so the carriers' own conduction of heat would leave a poor thermoelectric."], "on_the_method": {"known_error": "In our only tests with gaps over 1 eV in r²SCAN, on three oxides and TiCoSb, whose gaps reach 2.2 eV, it fell short of all 14 measured coefficients, typically by a third."}}, "run_times": {"this_property": ["r²SCAN+SOC single point with band energies, 8 runs (12 atoms, 36 k-points): from 17 s (bands at 8 k-points) to 62 s (bands at 56 k-points) on 16 vCPUs (AMD EPYC), summing to 4.8 min.", "Gaussian-process model of a hybrid's correction to the bands, 3 runs: 1 to 2 s each on 4 vCPUs (Intel Xeon), summing to 5 s.", "HSE06+SOC single point with band energies, 3 runs (12 atoms, 18 k-points, light settings): from 1.7 min to 2.6 min (both of those: bands at 9 k-points) on 32 vCPUs (AMD EPYC), summing to 6.5 min.", "BoltzTraP2, band interpolation and Boltzmann transport (12 atoms, 14 bands, 212 irreducible k-points): 15 s on 4 vCPUs (Intel Xeon).", "BoltzTraP2, band interpolation and search for valleys (12 atoms, 14 bands, 212 irreducible k-points): 10 s on 4 vCPUs (Intel Xeon).", "Together these used 4.8 vCPU-hours."]}}